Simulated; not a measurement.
{"formula": "Ca2PdPt3Al4", "space_group": "P-4m2", "property": "relaxed structure and formation energy", "method": {"name": "r²SCAN", "program": "our DFT code", "known_error": "On alloys and other crystals with few anions or none in our tests, it missed measured formation enthalpies by 0.05 eV per atom and volumes by 1.5% on average. Its competing phases and elements may have used one too. Put on one zero, their energies agreed within 0.13 meV per atom in nine of ten, but about one magnetic run in fifty ended in another state."}, "notes": ["A learned potential took the relaxation's first steps, and DFT finished it. No distortion of lower symmetry was looked for, except any that an order of spins or orbitals brings, so the crystal may be unstable against one.", "The values with spin–orbit coupling rest on a further run, with no atom moved. All the others leave it out. In our tests on six compounds, our DFT code and VASP differed by 0.01 eV per atom on average in the coupling's effect on the formation energy.", "The hull is built from a list of measured and predicted phases of these elements, in the same method. Most of those were relaxed by a learned potential and then loosely by DFT, which in a few left the potential's cell as it was.", "In our tests the cohesive energies of 22 transition metals missed by 0.4 eV per atom on average, and a compound carries its elements' errors in proportion.", "The states at the Fermi level are averaged over about 0.1 eV.", "A label such as Pt1 counts that element's sites, in the structure's order.", "Our list of phases has no other structure of this formula, so none was compared."], "structure": {"cell": {"a": 4.299, "c": 10.117}, "sites": [["Ca", "2g", 0, 0.5, 0.246], ["Pd", "1a", 0, 0, 0], ["Pt", "1b", 0.5, 0.5, 0], ["Pt", "2g", 0, 0.5, 0.6324], ["Al", "1c", 0.5, 0.5, 0.5], ["Al", "1d", 0, 0, 0.5], ["Al", "2g", 0, 0.5, 0.8762]], "relaxed_in": "r²SCAN", "before_relaxation": {"source": "a calculated one from the Alexandria database", "space_group": "P-4m2", "cell": {"a": 4.349, "c": 10.083}, "sites": [["Ca", "2g", 0, 0.5, 0.2453], ["Pd", "1a", 0, 0, 0], ["Pt", "1b", 0.5, 0.5, 0], ["Pt", "2g", 0, 0.5, 0.6312], ["Al", "1c", 0.5, 0.5, 0.5], ["Al", "1d", 0, 0, 0.5], ["Al", "2g", 0, 0.5, 0.8765]]}}, "values": {"formation_energy_eV_per_atom": -1.053, "energy_above_hull_meV_per_atom": 0, "cohesive_energy_eV_per_atom": 5.02, "band_gap_eV": 0.0, "states_at_fermi_level_per_eV_per_atom": 0.44, "unenhanced_sommerfeld_coefficient_mJ_per_K2_per_mol_of_atoms": 1.04, "density_g_per_cm3": 7.81, "volume_Å3_per_atom": 18.7, "magnetic_order": "none", "formation_energy_with_spin_orbit_eV_per_atom": -1.039, "band_gap_with_spin_orbit_eV": 0.0, "states_at_fermi_level_with_spin_orbit_per_eV_per_atom": 0.41, "dimensions_of_bonding": 3, "is_polar": false, "nearest_neighbours_Å": {"Pt–Al": 2.47, "Pd–Al": 2.49, "Ca–Pt": 3.28}, "neighbours": {"Ca": "6 Pt (4 at 3.28 and 2 at 3.29 Å), 8 Al (4 at 3.28 and 4 at 3.35 Å) and 2 Pd at 3.29 Å", "Pd": "4 Al at 2.49 Å, 4 Pt at 3.04 Å and 4 Ca at 3.29 Å [distorted cuboctahedron]", "Pt1": "4 Al at 2.49 Å, 4 Pd at 3.04 Å and 4 Ca at 3.29 Å [distorted cuboctahedron]", "Pt2": "5 Al (1 at 2.47 and 4 at 2.53 Å) and 4 Ca at 3.28 Å", "Al1 and Al2": "4 Pt at 2.53 Å, 4 Al at 3.04 Å and 4 Ca at 3.35 Å [distorted cuboctahedron]", "Al3": "3 Pt (1 at 2.47 and 2 at 2.49 Å), 2 Pd at 2.49 Å and 4 Ca at 3.28 Å"}, "lowest_mixture_of_other_formulas": [{"formula": "CaPt2Al2", "space_group": "I4/mmm", "share_of_atoms": 0.5, "formation_energy_eV_per_atom": -1.108, "structure_is_from": "OQMD"}, {"formula": "CaPtAl", "space_group": "Pnma", "share_of_atoms": 0.3, "formation_energy_eV_per_atom": -1.034, "structure_is_from": "the Materials Project"}, {"formula": "PdAl", "space_group": "P2_13", "share_of_atoms": 0.2, "formation_energy_eV_per_atom": -0.926, "structure_is_from": "the Materials Project"}], "energy_above_that_mixture_meV_per_atom": -4}, "notes_on_the_results": {"notes": ["The formation energy is relative to fcc Ca, fcc Pd (ferromagnetic in r²SCAN, unlike the real metal; the moments lower it by about 10 meV per atom), fcc Pt and fcc Al.", "The relaxed crystal is itself among the listed phases, one from Alexandria.", "No lower state came from starting with parallel spins."]}, "run_times": {"relaxation_and_ground_state": ["The learned potential PET-MAD, first guess at the structure, which DFT may not use (10 atoms): 18 s on 4 vCPUs (AMD EPYC).", "Our DFT code, r²SCAN single point, 5 runs (10 atoms): from 18 s (192 k-points, light settings) to 36 s (486 k-points) on 4 vCPUs (AMD EPYC), summing to 2.2 min.", "Our DFT code, r²SCAN relaxation (10 atoms, 196 k-points, 5 steps): 35 s on 4 vCPUs (AMD EPYC).", "Our DFT code, r²SCAN relaxation (10 atoms, 486 k-points, 5 steps): 19 s on 16 vCPUs (AMD EPYC).", "Our DFT code, r²SCAN single point with band energies (10 atoms, 256 k-points, bands at 126 k-points): 15 s on 16 vCPUs (AMD EPYC).", "Our DFT code, r²SCAN single point with density of states (10 atoms, 147 k-points, 1,176-point k-mesh for the density of states): 27 s on 4 vCPUs (AMD EPYC).", "Our DFT code, r²SCAN+SOC single point with density of states (10 atoms, 147 k-points, 1,176-point k-mesh for the density of states): 39 s on 16 vCPUs (AMD EPYC).", "Together these used 33 vCPU-minutes."]}}